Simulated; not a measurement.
{"formula": "ZrTiSnC", "space_group": "P-3m1", "property": "optical response and colour of a metal", "method": {"name": "r²SCAN", "program": "dft", "known_error": "In our tests on 21 metals, its reflectance near 633 nm missed the measured one by 4 percentage points in the median, but by 19 to 28 in copper, TiN and AuAl₂, and in an earlier test by 38 in VN."}, "notes": ["The spectrum is that of independent particles, without local fields or spin–orbit coupling. The free electrons' damping isn't calculated, but taken as 0.1 eV. The transitions between bands are smeared by 0.1 eV, and their lifetimes, which would smooth peaks and dips, are left out.", "A reflectance is a flat surface's at normal incidence, and the colour is that of its mirror reflection in daylight. They and ε are means over polarisations. The film is free-standing and has that mean ε, and the sunlight is AM1.5G. The sphere is far smaller than the wavelength, and a value for a range is a mean over photon energy.", "The lowest plasmon is taken as the first energy at which ε₁ rises through zero with an ε₂ under 2, or under 5 if that zero is sharp. The strongest peak of energy loss can lie far higher. Over 8 eV ε₁ often grazes zero, so the plasmon can be many eV wide, and another zero could have counted. Its energy hasn't been tested against measurement."], "structure": {"cell": {"a": 3.262, "c": 14.303}, "sites": [["Zr", "2d", "1/3", "2/3", 0.0905], ["Ti", "2d", "1/3", "2/3", 0.4242], ["Sn", "2d", "1/3", "2/3", 0.7365], ["C", "1a", 0, 0, 0], ["C", "1b", 0, 0, 0.5]], "relaxed_in": "r²SCAN", "starting_structure": "a calculated one from the Open Quantum Materials Database"}, "values": {"unscreened_plasma_energy_of_free_electrons_eV": 4.12, "least_unscreened_plasma_energy_over_polarisations_eV": 2.35, "polarisation_of_plasmon_and_onset": "across c", "lowest_plasmon_eV": 16.15, "interband_onset_eV": null, "reflectance_percent": {"450 nm": 48, "550 nm": 50, "633 nm": 47, "650 nm": 48}, "permittivity_at_633_nm": {"ε1": 5.4, "ε2": 18}, "interband_ε2": {"0.5 eV": 39, "0.75 eV": 35, "1 eV": 23, "1.25 eV": 19, "1.5 eV": 19, "2 eV": 18, "3 eV": 15, "5 eV": 13}, "colour_CIELAB": {"L*": 75, "a*": -2, "b*": 1, "C*": 2}, "sunlight_absorbed_by_an_opaque_piece_percent": 47, "daylight_through_a_10_nm_film_percent": 24, "width_of_hyperbolic_range_eV": 0.0, "absorption_of_a_small_sphere_in_water_um2_per_um3": {"400 to 700 nm": 13, "700 to 1350 nm": 6.5}, "mean_interband_ε2_from_800_to_2500_nm": 26}, "ground_state": {"method": "r²SCAN", "program": "dft", "energy_above_hull_meV_per_atom": 30, "magnetic_order": "none"}, "notes_on_the_results": {"notes": ["The free electrons' plasma energy is 4.12 eV (4.8 across c and 2.3 along c). The plasmon is given for light polarised across c, where the crystal conducts best. That polarisation's ε₁ first rises through zero at 1.29 eV, but with an ε₂ of 22 that is too damped to count as a plasmon. The lowest zero that is sharp, or has little loss, is the plasmon at 16.15 eV.", "For light polarised across c, the ε₂ of the transitions between bands is already over 1 at 0.3 eV, the lowest energy that is looked at, so no onset is given. A clear window, in which it stays under 1 just above the plasmon, is looked for only where the plasmon lies under 5 eV.", "At 633 nm, depending on the polarisation, it reflects 50% across c and 42% along c, a contrast of 8 points.", "The absorption of a small sphere of it in water has no strong, clear peak between 0.5 and 5 eV, but rises to 43 μm² per μm³ by 5 eV. The sphere's plasmon needs ε₁ near −3.5 and a small ε₂.", "From 3.64 eV to 4.87 eV, ε₁ is negative for one polarisation and positive for another, and that is the widest of several such stretches. But to count as hyperbolic it has to be larger in size than ε₂ in both, and no such range is 0.05 eV wide. Within that stretch it comes nearest at 4.68 eV, where ε is −2.9 + 12i across c and 4.6 + 19i along c."]}, "run_times": {"this_property": ["r²SCAN single point with independent-particle optics (8 atoms, 441 k-points, 104 bands, k·p interpolation between the k-points): 61 s on 4 vCPUs (AMD EPYC)."]}}